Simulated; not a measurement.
{"formula": "Ba2MgSbAs", "space_group": "Cmc2_1", "property": "band gap", "method": {"name": "HSE06, without phonons or spin–orbit coupling, but for the values that name the coupling", "program": "dft", "known_error": "In our tests on 150 semiconductors to which it gave 1 to 4 eV, HSE06 missed the measured gap by 0.3 eV on average, and was up to about 1 eV too narrow in ionic ones."}, "notes": ["HSE06's band edges were sought on its k-mesh, at points where the ground state's bands lie at or near their edges, and where its own levels pointed to a narrower gap. So a place that symmetry doesn't fix is usually taken from those bands, and is only rough.", "The change that spin–orbit coupling makes to the gap is from HSE06 made self-consistent with it.", "In our tests on 16 gaps under 4 eV, HSE06 with the coupling was 0.2 eV narrower than measured on average, and it can be 1 eV narrower in an ionic crystal.", "Coordinates of k are in the reciprocal axes of the conventional cell."], "values": {"band_gap_eV": 1.37, "gap_type": "indirect", "valence_top_at": "Γ", "conduction_bottom_at": "zone-boundary point k = (0, 1, 0)", "least_direct_gap_eV": 1.69, "least_direct_gap_at": "near k = (0, 0.44, 0)", "band_gap_with_spin_orbit_eV": 1.24, "least_direct_gap_with_spin_orbit_eV": 1.56}, "structure": {"cell": {"a": 4.781, "b": 18.314, "c": 7.948}, "sites": [["Ba", "4a", 0, 0.0312, 0], ["Ba", "4a", 0, 0.1958, 0.2936], ["Mg", "4a", 0, 0.4087, 0.1375], ["Sb", "4a", 0, 0.1695, 0.723], ["As", "4a", 0, 0.4449, 0.7957]], "relaxed_in": "r²SCAN+rVV10", "starting_structure": "a calculated one from the Open Quantum Materials Database"}, "ground_state": {"method": "r²SCAN+rVV10", "program": "dft", "energy_above_hull_meV_per_atom": 30, "band_gap_eV": 1.11, "band_gap_with_spin_orbit_eV": 1.01, "magnetic_order": "none"}, "run_times": {"this_property": ["HSE06 single point with band energies, 2 runs (10 atoms): 42 s (36 k-points, bands at 1 k-point) and 62 s (48 k-points, bands at 4 k-points) on 16 vCPUs (AMD EPYC).", "HSE06+SOC single point with band energies (10 atoms, 36 k-points, bands at 1 k-point): 3.1 min on 32 vCPUs (AMD EPYC).", "Together these used 2.1 vCPU-hours."]}}